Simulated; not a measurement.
{"property": "migration barrier of a dopant or an impurity", "host": "GaP", "host_structure": "zinc-blende", "guest": "Hf", "defect": "interstitial Hf", "charge": 0, "unpaired_electrons": 2, "choice_of_charge": "A rough first look in r²SCAN tried the charges +4, +3, +2, +1 and 0. This one was taken as the lowest of those over part of the gap. It needn't be the stable one at a given Fermi level.", "definition": "The highest point of the lowest path that was found on which the guest can travel without end in at least one direction, counted from the defect's lowest form (a form is a relaxed local minimum), at a fixed charge and spin. As for diffusion in equilibrium, the path needn't pass through that form, though a guest that starts there has to get out of it first. The guest may take a host atom's site while that atom stays beside it (within 3.3 Å for the lowest form, unless the path has a lower one, and about 4.7 Å on the way, or 0.3 Å more in the larger cell). It leaves out the energy to form the defect, and any trapping at others.", "method": "Plane-wave PAW DFT in our DFT code, on the host's r²SCAN lattice, with the supercell fixed and all atoms free. Forms were relaxed from many starts and joined by climbing-image elastic bands, in r²SCAN at 420 eV, in 64 sites with 2×2×2 k-points. The search then went on from its low forms and hops in 216 sites with one mean-value k-point. In all it took 230 relaxations and 179 bands in r²SCAN. r²SCAN's barrier is from single points on the deciding structures, at 520 eV with 2×2×2 k-points. HSE06's adds to each of those the change from r²SCAN to HSE06 in the 64-site cell, where both relaxed the forms and the bands. HSE06 had no search of its own. The number of unpaired electrons was held, and a path on which it changes could be lower. There is no zero-point, thermal, spin–orbit or added dispersion term.", "known_errors": "Against measured barriers of interstitials, r²SCAN missed 13 in covalent semiconductors, mostly silicon, by 0.11 eV on average (at worst 0.75 too low); 5 of H, Li and He in TiO₂, SnO₂ and In₂O₃ by 0.42 eV on average (at worst 1.15 too low); and 10 loosely measured ones, most in nitrides, by 0.43 eV on average (at worst 1.15 too low). HSE06 did about as well. None was of a halogen or in HfO₂, ZrO₂ or Al₂O₃, and a measured barrier can include trapping or be along a harder direction. The search can miss a lower form or path. A second one, with other random starts and twice the effort, moved 3 of 97 barriers by over 0.1 eV. VASP, on the same structures, came within 0.02 eV of 18 r²SCAN barriers of closed-shell defects in hosts with a gap, on average, and 0.11 at worst.", "migration_barrier_eV": {"r2SCAN": 1.22, "HSE06": 1.21}, "r2SCAN_barrier_is_for_travel": "in all three dimensions", "directions": {"about": "These are r²SCAN's as relaxed, and those by extent count from form A. Directions and planes are in the conventional cell, and stand for their equivalents, which together may span more dimensions than one path does. All but the lowest had a lighter search, and so are upper bounds.", "r2SCAN_barriers_by_extent_of_travel_eV": {"in all three dimensions": 1.25}}, "path": {"about": "Structures and energies here are r²SCAN's as relaxed, before the final single points, and energies count from form A. A letter stands for all of a form's copies by symmetry, and a hop may be taken either way. Up to five of the lowest forms are listed, with those on the path. Other atoms than those named may lie well off their sites.", "forms": {"A": {"r2SCAN_energy_eV": 0.0, "is": "Hf between the sites. Nearest to the guest are 4 Ga at 2.50 to 2.65 Å and 6 P at 2.77 to 2.78 Å."}, "B": {"r2SCAN_energy_eV": 0.38, "is": "Hf on a site of Ga, with a displaced Ga atom 2.6 Å from it. Nearest to the guest are 4 P at 2.50 to 2.52 Å and 1 Ga at 2.57 Å."}, "C": {"r2SCAN_energy_eV": 0.41, "is": "Hf between the sites. Nearest to the guest are 3 P at 2.54 to 2.64 Å, 3 Ga at 2.70 Å, 3 P at 2.88 to 2.92 Å and 1 Ga at 3.00 Å."}, "D": {"r2SCAN_energy_eV": 0.45, "is": "Hf between the sites. Nearest to the guest are 4 P at 2.48 to 2.57 Å, 1 Ga at 2.54 Å and 4 Ga at 2.93 to 2.94 Å."}, "E": {"r2SCAN_energy_eV": 0.59, "is": "Hf on a site of Ga, with a displaced Ga atom 2.6 Å from it. Nearest to the guest are 4 P at 2.49 to 2.55 Å and 1 Ga at 2.65 Å."}}, "hops": [{"hop": 1, "between": ["A", "B"], "largest_moves": "Ga by 2.4 Å and Hf by 2.2 Å", "r2SCAN_energies_along_it_eV": [0.0, 0.15, 0.43, 0.52, 1.07, 1.25, 0.71, 0.38], "is_the_highest": true, "its_moments_or_occupations_change_on_the_way": true}], "a_sequence_of_hops_that_repeats": [1, 1], "at_the_highest_saddle": "Nearest to the guest are 3 P at 2.45 to 2.54 Å and 1 Ga at 2.59 Å."}, "other_spins_with_energies_over_this_lowest_form": [{"unpaired_electrons": 0, "is_a_closed_shell": true, "lowest_form_eV": {"r2SCAN": 0.05, "HSE06": 0.08}, "top_of_its_path_eV": {"r2SCAN": 1.25, "HSE06": 1.19}}], "r2SCAN_as_relaxed_by_sites_in_the_supercell_eV": {"64": 1.28, "216": 1.25, "64, for the larger cell's form and saddle": 1.28}, "structures": {"about": "The cells are the host's r²SCAN ones. The atoms are those within 4.5 Å of the guest, in Å from it, as r²SCAN relaxed them. The saddle needn't lie beside the lowest form.", "space_group": "F-43m (216)", "conventional_cell_ang": [[5.451, 0.0, 0.0], [0.0, 5.451, 0.0], [0.0, 0.0, 5.451]], "supercell_ang": [[0.0, -16.353, 0.0], [-16.353, 0.0, 0.0], [0.0, 0.0, -16.353]], "lowest_form": ["Hf 0.00 0.00 0.00", "Ga 1.44 -1.45 1.44", "Ga -1.54 -1.50 -1.54", "Ga -1.54 1.54 1.50", "Ga 1.50 1.54 -1.54", "P -0.04 2.77 -0.04", "P -0.04 0.04 -2.77", "P -2.77 0.04 -0.04", "P 2.77 0.12 -0.12", "P -0.12 0.12 2.77", "P -0.12 -2.77 -0.12", "Ga 4.05 -1.31 -1.44", "Ga 4.05 1.44 1.31", "Ga 1.31 1.44 4.05", "Ga -1.44 -1.31 4.05", "Ga 1.31 -4.06 -1.44", "Ga -1.44 -4.06 1.31"], "highest_saddle": ["Hf 0.00 0.00 0.00", "P -0.97 -0.97 -2.03", "P 2.10 -0.94 1.09", "P -0.95 2.08 1.10", "Ga 1.74 1.72 0.85", "P 1.82 1.81 -1.70", "Ga -2.20 -2.21 -0.38", "Ga 0.52 -2.17 2.36", "Ga -2.20 0.53 2.39", "P -3.54 -0.82 0.99", "P -0.82 -3.56 0.99", "P -0.82 -0.81 3.76", "Ga -2.27 0.57 -3.19", "Ga 0.58 -2.27 -3.19", "Ga -2.26 3.34 -0.37", "Ga 3.35 -2.27 -0.38", "Ga 0.50 3.42 2.49", "Ga 3.43 0.50 2.49", "P -3.56 1.91 -1.73", "P 1.91 -3.57 -1.73", "Ga 0.54 3.24 -3.05", "Ga 3.25 0.53 -3.06"]}, "warnings_in_any_run_including_those_set_aside": {"cutoff_below_recommended": "The cutoff of 420 eV is below the recommended 500 eV.", "changed_orbitals": "An atom's p, d or f electrons moved to other orbitals or atoms between two SCF runs.", "changed_spin": "The magnetic moment of an atom or the cell changed by 0.1 Bohr magnetons between two SCF runs.", "neb_electronic_states": "The barrier may be based on energies from two different electronic states.", "neb_end_point": "The last end point is at least 0.236 eV higher than another geometry on the same side of the energy maximum, so the barrier from this end point is underestimated.", "lost_moment": "An atom or the cell lost its initial magnetic moment.", "barrier_in_doubt": "Irregular forces or failed SCFs left it unclear whether the highest-energy image is a first-order saddle point."}, "run_times": ["a first look at one charge, with several r²SCAN relaxations side by side, in our DFT code (65 atoms): 1,366 s on 16 vCPUs (AMD EPYC).", "a stretch of the search, which is many r²SCAN relaxations and elastic bands, in our DFT code, 19 runs (65 to 217 atoms): 4,446 to 7,902 s each on 16 vCPUs (AMD EPYC).", "r²SCAN single point, in our DFT code, 7 runs (65 atoms): 29 to 141 s each on 16 vCPUs (AMD EPYC).", "a stretch of the search, which is many r²SCAN relaxations and elastic bands, in our DFT code (217 atoms): 7,967 s on 32 vCPUs (AMD EPYC).", "r²SCAN single point, at the higher cutoff and on the finer mesh, in our DFT code, 8 runs (217 atoms): 270 to 796 s each on 16 vCPUs (AMD EPYC).", "r²SCAN single point, at the higher cutoff and on the finer mesh, in our DFT code (217 atoms): 526 s on 32 vCPUs (AMD EPYC).", "relaxations in r²SCAN and then in HSE06, in our DFT code, 2 runs (65 atoms): 222 to 525 s each on 16 vCPUs (AMD EPYC).", "elastic bands in r²SCAN and then in HSE06, with their ends' relaxations, in our DFT code, 6 runs (65 atoms): 1,149 to 2,948 s each on 16 vCPUs (AMD EPYC, Intel Xeon).", "elastic bands in r²SCAN and then in HSE06, with their ends' relaxations, in our DFT code, 2 runs (65 atoms): 1,300 to 4,607 s each on 32 vCPUs (AMD EPYC, Intel Xeon).", "HSE06 single point, in our DFT code, 2 runs (65 atoms): 200 to 403 s each on 16 vCPUs (AMD EPYC).", "r²SCAN single points that test a closed shell against spin-polarised states, in our DFT code (217 atoms): 1,301 s on 16 vCPUs (AMD EPYC).", "r²SCAN and HSE06 single points that test a closed shell against spin-polarised states, in our DFT code, 2 runs (65 atoms): 1,163 to 1,288 s each on 16 vCPUs (AMD EPYC)."]}